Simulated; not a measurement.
{"formula": "AgScP2Se6", "space_group": "P-31c", "property": "point defect", "of": {"defect": "S on Se's site"}, "method": {"name": "HSE06 supercell at one k-point, with the atoms held where r²SCAN+rVV10 left them after a search in PBEsol, and corrected for its size", "program": "VASP 6.6.1, with our DFT code for the band gap and the permittivities, and pydefect 0.10.1 for the correction", "known_error": "This sort of defect wasn't checked systematically, but donors' levels deeper than 0.1 eV were 0.3 eV from measured ones on average, and anion vacancies' 0.5 eV."}, "notes": ["Charges from +2 to −2 were calculated, in a supercell of 60 atoms whose images lie 11.2 Å apart. There, at one mean-value k-point, away from Γ, VASP relaxed 17 defect structures with PBEsol, and then, with r²SCAN+rVV10, the best at each charge that the defect held. A relaxation stops, often at its first step in the second functional, once it is predicted to gain under 4 meV more in the first or 8 meV in the second, and that gain is counted. One that runs out of steps may have up to 50 meV left. The size correction (after Kumagai and Oba) uses a static permittivity of 6.2 to 14.7 by axis.", "An electron that might trap itself beside it wasn't sought. Only the nearest neighbours are listed, so longer bonds may be left out.", "The remaining notes are on the crystal's structure and ground state.", "r²SCAN+rVV10 puts Cu's and Ag's filled d levels too high, so such a compound's gap is typically 0.6 to 1.1 eV too narrow, and can close."], "caution": "Some of these results are doubtful; see the notes after them.", "structure": {"cell": {"a": 6.465, "c": 13.42}, "sites": [["Ag", "2c", "1/3", "2/3", 0.25], ["Sc", "2a", 0, 0, 0.25], ["P", "4f", "1/3", "2/3", 0.6668], ["Se", "12i", 0.0212, 0.3308, 0.6194]], "relaxed_in": "r²SCAN+rVV10", "starting_structure": "a calculated one from the Materials Project"}, "values": {"host_band_gap_eV": 2.39, "stable_charges": [0], "further_charges_may_be_stable": true, "transition_levels": []}, "ground_state": {"method": "r²SCAN+rVV10", "program": "our DFT code", "energy_above_hull_meV_per_atom": 0, "magnetic_order": "none"}, "notes_on_the_results": {"notes": ["VASP then ran HSE06 on two of the defect's structures and on the perfect cell, with the atoms held. Those are the states that were stable in r²SCAN or might become so, and the hybrid hasn't tested any other charge. The valence-band top is the perfect cell's highest level, moved by r²SCAN's step from its k-point to the true top, and the gap of 2.4 eV is HSE06's by our DFT code.", "The study in r²SCAN has these doubts. At a charge of −2, but for the move of the conduction-band bottom to HSE06's, electrons are bound hardly more deeply than in the perfect crystal, if at all, and may lie on the host. So that charge isn't counted. Whether a charge more negative than 0 is stable isn't known, since that turns on an energy that this method can't give. The hybrid ran only on its structures, so a level beside a charge of −2 isn't settled here either.", "The defect is neutral at every Fermi level, with no level found in the gap. No positive state was found to be stable in the gap. No negative state was found to be stable in the gap (though the crossing (0/−2) lies only 0.02 eV inside the conduction band).", "Counting from the valence-band top, the study from r²SCAN+rVV10's energies, in the same gap, has (0/−2) unsettled at 2.26 eV. Not all of that study's levels are settled.", "At a charge of 0, it has 1 P at 2.03 Å, where Se had 1 P at 2.19 Å."]}, "run_times": {"this_property": ["Our DFT code, r²SCAN single point, 2 runs (20 atoms): 22 s (32 k-points) and 36 s (108 k-points) on 4 vCPUs (AMD EPYC).", "Our DFT code, r²SCAN single point with band energies, 3 runs (20 atoms, 32 k-points): from 12 s (bands at 40 k-points) to 18 s (bands at 45 k-points) on 16 vCPUs (AMD EPYC), summing to 43 s.", "Our DFT code, r²SCAN single point with band energies (20 atoms, 48 k-points, bands at 4 k-points): 37 s on 4 vCPUs (AMD EPYC).", "Our DFT code, HSE06 single point with band energies (20 atoms, 32 k-points, bands at 3 k-points): 3.2 min on 16 vCPUs (AMD EPYC).", "Our DFT code, r²SCAN DFPT Γ-point phonons, permittivity and Born charges with their ground state (20 atoms, 48 k-points, further k-points of its own for the field's response): 2.1 min on 16 vCPUs (AMD EPYC).", "pydefect, finite-size charge corrections, 15 runs: 2 to 3 s each on 4 vCPUs, summing to 35 s.", "Its runs, timed or not, include those on the perfect crystal, and the semilocal search for the defect's structures."]}}